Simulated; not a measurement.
{"formula": "La2Pt4AlGe3", "space_group": "P-4m2", "property": "plasma frequency and Fermi velocity", "method": {"name": "r²SCAN", "program": "The DFT code and BoltzTraP2 26.3.1", "known_error": "In our tests on 28 metals, its plasma frequencies missed the measured ones by 13% in the median and were mostly too high, most of all in the magnets Fe and FeSn, at 1.7 and 2.6 times the measured."}, "notes": ["BoltzTraP2 interpolated the bands from 660 irreducible k-points. The sums over the Fermi surface are at 300 K, without spin–orbit coupling. The plasma frequency is Drude's, unscreened. All electrons are taken to have one mean free path λ, which isn't calculated. Correlations that make electrons heavier are left out."], "structure": {"cell": {"a": 4.362, "c": 10.206}, "sites": [["La", "2g", 0, 0.5, 0.2506], ["Pt", "1a", 0, 0, 0], ["Pt", "1b", 0.5, 0.5, 0], ["Pt", "2g", 0, 0.5, 0.6268], ["Al", "1c", 0.5, 0.5, 0.5], ["Ge", "1d", 0, 0, 0.5], ["Ge", "2g", 0, 0.5, 0.871]], "relaxed_in": "r²SCAN", "starting_structure": "a calculated one from the Alexandria database"}, "values": {"plasma_frequency_eV": 4.19, "rms_fermi_velocity_1e5_m_per_s": 4.94, "resistivity_times_mean_free_path_1e-16_ohm_m2": 14.8, "lowest_plasma_frequency_eV": 2.48, "highest_plasma_frequency_eV": 4.82, "resistivity_times_mean_free_path_along_best_axis_1e-16_ohm_m2": 11.1, "resistivity_times_mean_free_path_along_worst_axis_1e-16_ohm_m2": 42.8}, "ground_state": {"method": "r²SCAN", "program": "dft", "energy_above_hull_meV_per_atom": 19, "magnetic_order": "none"}, "notes_on_the_results": {"notes": ["The plasma frequency is 4.82 eV in the ab plane and 2.48 along c, with a root mean square of 4.19. On their own k-mesh, these sums have 0.53 states per eV and atom at the Fermi level.", "The resistivity times λ is 11.1 × 10⁻¹⁶ Ω m² in the ab plane and 42.8 along c, with a harmonic mean of 14.8."]}, "run_times": {"this_property": ["r²SCAN single point with band energies (10 atoms, 256 k-points, bands at 50 k-points): 33 s on 4 vCPUs (AMD EPYC).", "r²SCAN single point with band energies, 6 runs (10 atoms, 256 k-points): from 13 s (bands at 115 k-points) to 36 s (bands at 320 k-points) on 16 vCPUs, summing to 2.8 min.", "BoltzTraP2, band interpolation and Boltzmann transport, 4 runs (10 atoms): from 6 s (6 bands, 50 irreducible k-points) to 10 s (7 bands, 660 irreducible k-points) on 4 vCPUs (AMD EPYC), summing to 30 s.", "Together these used 48 vCPU-minutes."]}}